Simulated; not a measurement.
{"film": "amorphous InGaZnO₄", "defect": "one added H", "method": "Plane-wave PAW DFT in VASP 6.6.1, with the potentials In_d, Ga_d_GW, Zn, O and H, at 450 eV, in a periodic amorphous cell of about 72 metal atoms, made self-consistent at the one k-point (¼, ¼, ¼). Each run begins with a rough one in PBEsol, which in a charged cell gives a BRMIX warning, as it starts from neutral atoms. Every run is a single point at a structure that r²SCAN relaxed in our DFT code, in a cell that a learned potential had quenched. A defect's structure is a minimum from a search about one site. It needn't be the lowest there, nor its charge the stable one. The cell has one defect for about 100 O, and a uniform background cancels any charge. Its O are matched to the perfect film's by the least movement, which also names any vacant site, and a distance from the defect is from the nearest of that site and its H. r²SCAN and LAK are meta-GGAs, and HSE06 is a screened hybrid. A shift is a core electron's binding energy, as XPS sees it, less its element's mean in the perfect cell. An initial-state shift has no hole, and is that of the depth of r²SCAN's 1s level, for the metals too. A shift with the hole comes from the cost in total energy of taking an electron from one atom's O 1s, In 3d, Ga 2p or Zn 2p shell and out of the cell, while the valence electrons relax, without spin, and the atoms and the other core electrons are held. That cost less the 1s level's depth is set against its mean over eight O, or two atoms of that metal, drawn at random from the perfect cell, and the difference is added to the initial-state shift. A defect's cell is aligned with the perfect one on the levels of the half of the atoms that lie furthest from the defect. The atoms described are any hydroxyl's O, the nearest metal to any H on metal and, where electrons are trapped, the nearby metal or pair of metals whose spheres gain most s electrons in r²SCAN. Beside an H, those must also match the metals that hold the electrons in our DFT code. If that leaves no O or no metal, the most changed one is added, which is that within 4 Å whose 1s level the defect moves most, up or down. In, Ga and Zn count as bonded to O within 2.65, 2.35 and 2.5 Å, and to H within 2.45, 2.2 and 2.25, and H to O within 1.3.", "film's_making": "The film is modelled by 8 cubic, periodic and stoichiometric cells of 168 atoms, with no surface and no hydrogen of their own. A learned potential cooled each from a melt, at 10 K/ps from 1,900 to 700 K, at no pressure. r²SCAN relaxed the cells to zero pressure, though a cube keeps a shear stress of about 1 GPa, and aged them: it put a vacancy (neutral, and +2) or a proton at each O, or a hydride beside each metal atom, relaxed, undid that and relaxed again, and kept any form that was over 0.04 eV lower with no O–O or metal–metal bond. A wider search can still find lower ones. A sputtered or ALD film isn't made so, and its structure may differ.", "known_errors": "An initial-state shift can have the wrong sign beside a defect: in our first 450 or so defects, r²SCAN's hole added 0.4 to 1.0 eV at a hydroxyl, and took 0.3 to 1.0 eV from a metal with trapped electrons, 0.2 ± 0.1 from a hydride's metal and 0.1 ± 0.2 from an O beside a vacancy. Beside a charged defect that was alone, with no free carriers, the shifts would be roughly 0.2 eV higher for each positive charge and lower for each negative one, which can be 100% of them, and that isn't added. The few drawn atoms leave the zero of the shifts with a hole unsure by about 0.04 eV, or 8% of a shift of 0.5 eV. In five defects' cells, a cutoff of 600 eV or four k-points moved r²SCAN's shifts by at most 0.01 eV, or 2% of their mean size. Between gases, such shifts were within about 5% of those of PySCF with all electrons, though each metal had only two or three gases. No larger cell was tried, and no second code has repeated a film.", "lab_check": "Against hydroxyls' measured O 1s shifts in eight crystalline hydroxides and oxyhydroxides, r²SCAN's were 14% (0.16 eV) off on average, mostly too small, which passes our bar of 25%. LAK's and HSE06's were 12% off. In amorphous InGaZnO₄, ZnGa₂O₄ and ZnAl₂O₄, seven separations of O 1s from a metal's line, less the same in that metal's own oxide, were 92% (0.23 eV) off in r²SCAN, which misses that bar, though the sources themselves scatter by 0.1 to 0.3 eV. The shifts of metal–metal bonds in GaSe and InSe had the right sign and were 33% too small, but are too few for a test. No shift at a vacancy or a hydride was checked.", "series": "XPS shifts: added H atoms in amorphous InGaZnO₄", "cell": {"name": "cell 6, site 131", "atoms_with_no_defect": "In24 Ga24 Zn24 O96", "side_Å": 12.75, "film's_density_g/cm³": 5.84}, "charge": "−1", "hydrogen_is": "H on metal", "atoms_within_4_Å_of_the_defect_or_described_below,_by_their_numbers_in_this_cell,_xyz_in_Å": "H 168: 0.00 0.00 0.00; Zn 59: -0.99 1.14 -0.79; In 9: 1.39 -0.86 1.02; Zn 65: -1.29 0.79 1.83; O 130: -2.52 0.11 0.16; O 158: -0.46 -1.03 2.35; O 99: 1.97 -1.27 -1.21; O 131: 0.67 2.30 -1.19; O 139: 2.36 1.00 0.86; O 157: -1.10 -2.25 -1.42; O 120: -1.22 2.50 0.79; In 5: 2.56 1.14 -1.22; O 145: 0.69 -3.05 1.01; O 74: -1.94 1.42 -2.58; Ga 30: -0.86 -2.81 1.99; In 18: 0.73 -3.28 -1.18; In 11: -3.02 -1.82 -0.68; Zn 66: 0.39 3.57 0.45; O 164: 0.10 1.35 3.45; O 73: 2.01 -0.39 3.22; In 0: 2.10 1.85 2.78; Zn 51: 1.80 -1.19 -3.34; O 153: 3.26 -1.96 1.15; Ga 44: -1.14 -2.05 -3.23", "about_this_form": ["This form came from a search for H on metal, which usually isn't the lowest at this charge: in r²SCAN a hydroxyl beside a metal–metal bond is often lower."], "atoms": [{"line": "O 1s of atom 139", "is": "the most changed O within 4 Å", "neighbours_(and_how_many_O_each_metal_has)": "In at 2.09 Å (5 O), In at 2.11 Å (6 O), In at 2.12 Å (6 O)", "from_the_defect_Å": 2.71, "in_the_perfect_film": "In at 2.05 Å (6 O), In at 2.12 Å (5 O), In at 2.13 Å (6 O)", "moved_from_there_Å": 0.5, "initial-state_shift_in_r²SCAN_eV": -0.7, "of_which_the_change_from_the_perfect_film_eV": -0.42, "shift_with_the_hole_eV": {"r²SCAN": -0.89, "LAK": -0.9, "HSE06": -0.91}}, {"line": "Zn 2p of atom 59", "is": "the nearest metal to an H on metal", "neighbours": "O at 2.04, 2.07, 2.08 and 2.11 Å; H at 1.71 Å; nearest metal Zn at 2.66 Å", "from_the_defect_Å": 1.71, "in_the_perfect_film": "O at 1.94, 1.97, 2.00 and 2.07 Å; nearest metal Zn at 2.79 Å", "moved_from_there_Å": 0.32, "initial-state_shift_in_r²SCAN_eV": 0.14, "of_which_the_change_from_the_perfect_film_eV": -0.32, "shift_with_the_hole_eV": {"r²SCAN": -0.1, "LAK": -0.09, "HSE06": -0.09}}], "other_atoms_within_4_Å": {"columns": "the atom (and its neighbours), its distance from the defect in Å, its initial-state shift in r²SCAN, and the change in that from the perfect film, in eV", "rows": ["In 9 (6 O and 1 H, was 6 O) 1.93 -0.04 -0.07", "Zn 65 (5 O) 2.37 0.02 -0.15", "O 130 (InGaZn2) 2.53 -0.58 -0.39", "O 158 (InGa2Zn) 2.61 0.20 -0.33", "O 99 (In3GaZn) 2.63 -0.22 -0.31", "O 131 (InGaZn2) 2.68 -0.29 -0.30", "O 157 (In2Ga) 2.88 -0.42 -0.15", "O 120 (Zn4) 2.90 -0.09 -0.19", "In 5 (5 O) 3.05 -0.34 -0.01", "O 145 (In3Ga) 3.29 0.20 -0.17", "O 74 (GaZn3) 3.52 0.74 -0.04", "Ga 30 (4 O) 3.55 0.02 -0.15", "In 18 (6 O) 3.56 -0.19 -0.14", "In 11 (6 O) 3.59 -0.39 -0.09", "Zn 66 (5 O) 3.61 -0.28 -0.12", "O 164 (InGaZn2) 3.70 0.21 -0.16", "O 73 (In3Ga) 3.81 -0.21 -0.11", "In 0 (6 O) 3.94 0.27 -0.09", "Zn 51 (5 O) 3.97 -0.64 -0.20", "O 153 (In3Ga) 3.98 -0.32 -0.15", "Ga 44 (5 O) 3.99 0.06 -0.05"]}, "initial-state_shifts_in_r²SCAN_of_the_cell's_96_O": {"mean_change_from_the_perfect_film_of_the_12_within_4_Å_eV": -0.23, "greatest_eV": {"here": 0.74, "at_the_same_sites_in_the_perfect_film": 0.78}, "number_over_+0.8_eV": {"here": 0, "at_the_same_sites_in_the_perfect_film": 0}}, "rough_addition_to_the_shifts_beside_the_defect_if_it_were_alone,_with_no_background_or_free_carriers,_as_a_point_charge_in_the_film's_calculated_static_permittivity_eV": -0.2, "mean_seconds_for_one_hole_on_16_vCPUs,_with_the_last_two_starting_from_r²SCAN's_orbitals": {"the start in PBEsol": 215, "r²SCAN": 434, "LAK": 412, "HSE06": 2308}, "run_times": ["r²SCAN ground state, with core levels and field gradients, in VASP, 2 runs (168 to 169 atoms): 497 to 1,010 s each on 16 vCPUs (Intel Xeon).", "single points with a core hole in r²SCAN, then LAK, then HSE06, in VASP, 2 runs (169 atoms): 2,474 to 4,266 s each on 16 vCPUs (AMD EPYC, Intel Xeon).", "LAK ground state, with core levels and field gradients, in VASP (169 atoms): 964 s on 16 vCPUs (Intel Xeon).", "HSE06 ground state, with core levels and field gradients, in VASP (169 atoms): 4,153 s on 16 vCPUs (AMD EPYC)."]}